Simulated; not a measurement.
{"formula": "Au3In2", "space_group": "P-3m1", "property": "electric field gradients and quadrupole couplings", "method": {"name": "r²SCAN", "program": "dft", "known_error": "These runs use's own PAW data, which differ from the ground state's."}, "notes": ["The gradients are for atoms at rest. Vzz is the tensor's principal value of largest size. A coupling is the size of eQVzz/h, for the isotope's tabulated quadrupole moment Q (Stone, IAEA, INDC(NDS)-0833, 2021). A site's number counts its element's sites in the structure's order.", "Spin–orbit coupling is left out, which can move the gradients at and beside Au and In. In our tests it moved some heavy elements' by next to nothing, and Bi's in Bi₂Se₃ by over half."], "caution": "Some of these results are doubtful; see the notes after them.", "structure": {"cell": {"a": 4.616, "c": 5.748}, "sites": [["Au", "1a", 0, 0, 0], ["Au", "2d", "1/3", "2/3", 0.1944], ["In", "2d", "1/3", "2/3", 0.6786]], "relaxed_in": "r²SCAN", "starting_structure": "a calculated one from the Materials Project"}, "values": {"sites": {"Au1": {"Vzz_1e21_V_per_m2": 14.4, "asymmetry": 0.0, "Vzz_axis": "along c", "isotope": "197Au", "quadrupole_coupling_size_MHz": 190, "highest_NQR_line_MHz": 95.0}, "Au2": {"Vzz_1e21_V_per_m2": 5.58, "asymmetry": 0.0, "Vzz_axis": "along c (towards a neighbouring In)", "isotope": "197Au", "quadrupole_coupling_size_MHz": 73.8, "highest_NQR_line_MHz": 36.9}, "In": {"Vzz_1e21_V_per_m2": -2.31, "asymmetry": 0.0, "isotope": "115In", "quadrupole_coupling_size_MHz": 43.1, "highest_NQR_line_MHz": 7.19}}}, "ground_state": {"method": "r²SCAN", "program": "dft", "energy_above_hull_meV_per_atom": 7, "magnetic_order": "none"}, "notes_on_the_results": {"notes": ["At Au2, a coarser mesh of k-points changes the gradient by 6%.", "By Löwdin's projections in the DFT code, Au1's d orbitals hold 9.74 electrons, and dxy + dx²−y² − (dxz + dyz)/2 − dz² is −0.03, with z along the axis of Vzz; Au2's d orbitals hold 9.65 electrons, and dxy + dx²−y² − (dxz + dyz)/2 − dz² is +0.01, with z along the axis of Vzz. These counts move charge from anions to cations, so they compare only between sites with like neighbours, and to about 0.03 electron. A positive imbalance makes Vzz more positive, but uneven p orbitals, which aren't counted, often outweigh it.", "The gradient at Au1 and Au2 is less sure than the known error says. Those of linear gold(I) were 11 to 38% too small, and those of square-planar gold(III) up to 1.9 mm/s off, most of all where the measured one is near zero.", "At In, a coarser mesh of k-points may change the gradient by up to a quarter, or by 0.04 × 10²¹ V/m² where it is small."]}, "run_times": {"this_property": ["r²SCAN single point with electric field gradients (5 atoms, 3,888 k-points): 28 s on 4 vCPUs (Intel Xeon).", "r²SCAN single point with electric field gradients on a coarser k-mesh as a check (5 atoms, 2,112 k-points): 12 s on 4 vCPUs (Intel Xeon).", "r²SCAN single point (5 atoms, 972 k-points): 10 s on 4 vCPUs (AMD EPYC).", "Together these used 3.3 vCPU-minutes."]}}